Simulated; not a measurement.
{"formula": "Y2Ir2In", "space_group": "C2/c", "property": "plasma frequency and Fermi velocity", "method": {"name": "r²SCAN", "program": "The DFT code and BoltzTraP2 26.3.1", "known_error": "In our tests on 28 metals, its plasma frequencies missed the measured ones by 13% in the median and were mostly too high, most of all in the magnets Fe and FeSn, at 1.7 and 2.6 times the measured."}, "notes": ["BoltzTraP2 interpolated the bands from 277 irreducible k-points. The sums over the Fermi surface are at 300 K, without spin–orbit coupling. The plasma frequency is Drude's, unscreened. All electrons are taken to have one mean free path λ, which isn't calculated. Correlations that make electrons heavier are left out."], "structure": {"cell": {"a": 10.177, "b": 5.476, "c": 8.151, "beta": 107.16}, "sites": [["Y", "8f", 0.145, 0.1587, 0.1469], ["Ir", "8f", 0.1426, 0.3455, 0.5125], ["In", "4e", 0, 0.6523, 0.25]], "relaxed_in": "r²SCAN", "starting_structure": "a calculated one from the Alexandria database"}, "values": {"plasma_frequency_eV": 2.67, "rms_fermi_velocity_1e5_m_per_s": 2.82, "resistivity_times_mean_free_path_1e-16_ohm_m2": 21.3, "lowest_plasma_frequency_eV": 2.22, "highest_plasma_frequency_eV": 3.15, "resistivity_times_mean_free_path_along_best_axis_1e-16_ohm_m2": 17.0, "resistivity_times_mean_free_path_along_worst_axis_1e-16_ohm_m2": 26.1}, "ground_state": {"method": "r²SCAN", "program": "dft", "energy_above_hull_meV_per_atom": 0, "magnetic_order": "none"}, "notes_on_the_results": {"notes": ["The plasma frequency is 3.15 eV at 6° from the normal to the ab plane, 2.57 along b and 2.22 at 6° from a, with a root mean square of 2.67. On their own k-mesh, these sums have 0.75 states per eV and atom at the Fermi level.", "The resistivity times λ is 17.0 × 10⁻¹⁶ Ω m² at 7° from c, 23.0 along b and 26.1 at 7° from the normal to the bc plane, with a harmonic mean of 21.3."]}, "run_times": {"this_property": ["r²SCAN single point with band energies, 3 runs (10 atoms, 200 k-points): from 12 s (bands at 115 k-points) to 21 s (bands at 320 k-points) on 16 vCPUs (AMD EPYC), summing to 50 s.", "BoltzTraP2, band interpolation and Boltzmann transport, 2 runs (10 atoms, 7 bands): 2 s (115 irreducible k-points) and 3 s (277 irreducible k-points) on 4 vCPUs (Intel Xeon).", "Together these used 14 vCPU-minutes."]}}